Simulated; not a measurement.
{"formula": "ScHf3As4", "space_group": "I4/mmm", "property": "relaxed structure and formation energy", "method": {"name": "r²SCAN", "program": "dft", "known_error": "On compounds other than oxides and halides in our tests, it missed measured formation enthalpies by 0.06 eV per atom and volumes by 1.6% on average. Its competing phases and elements may have used any of our builds. Put on one zero, their energies agreed within 0.13 meV per atom in nine of ten, but about one magnetic run in fifty ended in another state."}, "notes": ["A learned potential took the relaxation's first steps, and DFT finished it. No distortion of lower symmetry was looked for, except any that an order of spins or orbitals brings, so the crystal may be unstable against one.", "The values with spin–orbit coupling rest on a further run, with no atom moved. All the others leave it out.", "The hull is built from a list of measured and predicted phases of these elements, in the same method. Most of those were relaxed by a learned potential and then loosely by DFT, which in a few left the potential's cell as it was.", "In our tests the cohesive energies of 22 transition metals missed by 0.4 eV per atom on average, and a compound carries its elements' errors in proportion.", "The states at the Fermi level are averaged over about 0.1 eV.", "A label such as Hf1 counts that element's sites, in the structure's order.", "The formation energy is relative to hcp Sc (ferromagnetic in r²SCAN, unlike the real metal; the moments lower that metal by about 40 meV per Sc atom), hcp Hf and black As (not its usual form).", "Our list of phases has no other structure of this formula, so none was compared."], "structure": {"cell": {"a": 5.412, "c": 10.812}, "sites": [["Sc", "2a", 0, 0, 0], ["Hf", "2b", 0, 0, 0.5], ["Hf", "4d", 0, 0.5, 0.25], ["As", "4c", 0, 0.5, 0], ["As", "4e", 0, 0, 0.2491]], "relaxed_in": "r²SCAN", "before_relaxation": {"source": "a calculated one from the Alexandria database", "space_group": "I4/mmm", "cell": {"a": 5.426, "c": 10.851}, "sites": [["Sc", "2a", 0, 0, 0], ["Hf", "2b", 0, 0, 0.5], ["Hf", "4d", 0, 0.5, 0.25], ["As", "4c", 0, 0.5, 0], ["As", "4e", 0, 0, 0.249]]}}, "values": {"formation_energy_eV_per_atom": -1.219, "energy_above_hull_meV_per_atom": 48, "cohesive_energy_eV_per_atom": 5.54, "band_gap_eV": 0.0, "states_at_fermi_level_per_eV_per_atom": 0.36, "unenhanced_sommerfeld_coefficient_mJ_per_K2_per_mol_of_atoms": 0.86, "density_g_per_cm3": 9.23, "volume_Å3_per_atom": 19.79, "magnetic_order": "none", "formation_energy_with_spin_orbit_eV_per_atom": -1.216, "band_gap_with_spin_orbit_eV": 0.0, "states_at_fermi_level_with_spin_orbit_per_eV_per_atom": 0.37, "dimensions_of_bonding": 3, "is_polar": false, "nearest_neighbours_Å": {"Sc–As": 2.69, "Hf–As": 2.7}, "neighbours": {"Sc": "6 As (2 at 2.69 and 4 at 2.71 Å) [ScAs₆ octahedron]", "Hf1": "6 As at 2.71 Å [HfAs₆ octahedron]", "Hf2": "6 As (2 at 2.70 and 4 at 2.71 Å) [HfAs₆ octahedron]", "As1": "4 Hf (2 at 2.70 and 2 at 2.71 Å) and 2 Sc at 2.71 Å", "As2": "1 Sc at 2.69 Å and 5 Hf at 2.71 Å"}, "shortest_distances_of_other_pairs_Å": {"Sc–Hf": 3.82, "Hf–Hf": 3.82}, "lowest_mixture_of_other_formulas": [{"formula": "HfAs", "space_group": "P6_3/mmc", "share_of_atoms": 0.7, "formation_energy_eV_per_atom": -1.151, "structure_is_from": "the Materials Project"}, {"formula": "Sc5HfAs6", "space_group": "C2/m", "share_of_atoms": 0.3, "formation_energy_eV_per_atom": -1.54, "structure_is_from": "Alexandria"}], "energy_above_that_mixture_meV_per_atom": 48}, "notes_on_the_results": {"notes": ["Through its 6 As, Sc shares edges with 12 Hf, and corners with 4 Sc (Sc–As–Sc 180°) and 2 Hf. Through its 6 As, Hf1 shares edges with 4 Sc and 8 Hf, and corners with 2 Sc and 4 Hf (Hf–As–Hf 180°). Through its 6 As, Hf2 shares edges with 4 Sc and 8 Hf, and corners with 6 Hf (Hf–As–Hf 180°).", "No lower state came from starting with parallel spins."]}, "run_times": {"relaxation_and_ground_state": ["The learned potential PET-MAD, first guess at the structure, which DFT may not use (8 atoms): 11 s on 4 vCPUs (AMD EPYC).", "r²SCAN single point, 5 runs (8 atoms): from 7 s (200 k-points, light settings) to 15 s (600 k-points) on 4 vCPUs (AMD EPYC), summing to 55 s.", "r²SCAN relaxation (8 atoms, 245 k-points, 4 steps): 15 s on 4 vCPUs (AMD EPYC).", "r²SCAN single point with band energies (8 atoms, 288 k-points, bands at 153 k-points): 26 s on 4 vCPUs (AMD EPYC).", "r²SCAN single point with density of states (8 atoms, 147 k-points, 1,176-point k-mesh for the density of states): 15 s on 4 vCPUs (AMD EPYC).", "r²SCAN+SOC single point with density of states (8 atoms, 147 k-points, 1,176-point k-mesh for the density of states): 32 s on 16 vCPUs (AMD EPYC).", "Together these used 17 vCPU-minutes."]}}